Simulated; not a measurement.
{"formula": "ScPtSb", "space_group": "F-43m", "property": "Bader charges", "method": {"name": "r²SCAN, with Bader's analysis of the density", "program": "our DFT code", "known_error": "In our tests on over 100 crystals, our DFT code's and VASP's mean charges of an element differed by 0.01 e in the median, and by about 0.3 e at most, in perchlorates, where our DFT code's match a calculation with all the electrons."}, "notes": ["A Bader charge is not an oxidation state: in a salt it's usually smaller, and in an alloy it also counts how the atoms share the space.", "Our own script averages the atoms' charges, and gives any maximum of the density on a bond between two like atoms of a non-metal or metalloid to those atoms.", "The values leave out spin–orbit coupling.", "The remaining notes are on the crystal's structure and ground state.", "With spin–orbit coupling a gap in r²SCAN is usually too narrow, so it needn't be nearer the real one than the gap without."], "caution": "The crystal's structure or ground state is in some doubt; see the notes after the results.", "values": {"mean_charges_e": {"Sc": 1.65, "Pt": -1.59, "Sb": -0.06}, "mean_basin_volumes_Å3": {"Sc": 11.2, "Pt": 26.5, "Sb": 26.4}}, "structure": {"cell": {"a": 6.352}, "sites": [["Sc", "4a", 0, 0, 0], ["Pt", "4c", 0.25, 0.25, 0.25], ["Sb", "4b", 0.5, 0.5, 0.5]], "relaxed_in": "r²SCAN", "starting_structure": "a calculated one from the Materials Project"}, "ground_state": {"method": "r²SCAN", "program": "our DFT code", "energy_above_hull_meV_per_atom": 0, "magnetic_order": "none"}, "notes_on_the_results": {"notes": ["The remaining notes are on the crystal's structure and ground state.", "Without spin–orbit coupling, a narrow gap in r²SCAN of a compound of Sb, Te, Hg or Tl can be too wide as well as too narrow."]}, "run_times": {"this_property": ["Our DFT code, r²SCAN single point with Bader charges (3 atoms, 9×9×9 k-mesh): 6 s on 4 vCPUs (Intel Xeon)."]}}